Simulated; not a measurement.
{"formula": "Cu5Au7", "space_group": "C2/m", "property": "relaxed structure and formation energy", "method": {"name": "r²SCAN", "program": "dft", "known_error": "On alloys and other crystals with few anions or none in our tests, it missed measured formation enthalpies by 0.05 eV per atom and volumes by 1.5% on average. Its competing phases and elements may have used any of our builds. Put on one zero, their energies agreed within 0.13 meV per atom in nine of ten, but about one magnetic run in fifty ended in another state."}, "notes": ["The values with spin–orbit coupling rest on a further run, with no atom moved. All the others leave it out.", "The hull is built from a list of measured and predicted phases of these elements, in the same method. Most of those were relaxed by a learned potential and then loosely by DFT, which in a few left the potential's cell as it was.", "In our tests the cohesive energies of 22 transition metals missed by 0.4 eV per atom on average, and a compound carries its elements' errors in proportion.", "The states at the Fermi level are averaged over about 0.1 eV.", "A label such as Cu1 counts that element's sites, in the structure's order.", "The formation energy is relative to fcc Cu and fcc Au.", "Our list of phases has no other structure of this formula, so none was compared."], "structure": {"cell": {"a": 13.93, "b": 2.842, "c": 10.948, "beta": 123.12}, "sites": [["Cu", "2a", 0, 0, 0], ["Cu", "4i", 0.1694, 0, 0.4957], ["Cu", "4i", 0.2834, 0, 0.2816], ["Au", "2d", 0, 0.5, 0.5], ["Au", "4i", 0.0725, 0, 0.7621], ["Au", "4i", 0.3268, 0, 0.9667], ["Au", "4i", 0.3851, 0, 0.7431]], "relaxed_in": "r²SCAN", "before_relaxation": {"source": "a calculated one from the Alexandria database", "space_group": "C2/m", "cell": {"a": 14.178, "b": 2.852, "c": 11.107, "beta": 122.95}, "sites": [["Cu", "2a", 0, 0, 0], ["Cu", "4i", 0.1691, 0, 0.4957], ["Cu", "4i", 0.2856, 0, 0.2811], ["Au", "2d", 0, 0.5, 0.5], ["Au", "4i", 0.0703, 0, 0.7624], ["Au", "4i", 0.326, 0, 0.9667], ["Au", "4i", 0.3831, 0, 0.7433]]}}, "values": {"formation_energy_eV_per_atom": -0.018, "energy_above_hull_meV_per_atom": 32, "cohesive_energy_eV_per_atom": 3.64, "band_gap_eV": 0.0, "states_at_fermi_level_per_eV_per_atom": 0.27, "unenhanced_sommerfeld_coefficient_mJ_per_K2_per_mol_of_atoms": 0.63, "density_g_per_cm3": 15.52, "volume_Å3_per_atom": 15.13, "magnetic_order": "none", "formation_energy_with_spin_orbit_eV_per_atom": -0.027, "band_gap_with_spin_orbit_eV": 0.0, "states_at_fermi_level_with_spin_orbit_per_eV_per_atom": 0.27, "dimensions_of_bonding": 3, "is_polar": false, "nearest_neighbours_Å": {"Cu–Cu": 2.58, "Cu–Au": 2.63}, "neighbours": {"Cu1": "10 Au (4 at 2.65, 4 at 2.75 and 2 at 3.27 Å) and 2 Cu at 2.84 Å", "Cu2": "6 Cu (2 at 2.58, 2 at 2.62 and 2 at 2.84 Å) and 6 Au at 2.70 to 2.99 Å [cuboctahedron]", "Cu3": "4 Cu (2 at 2.58 and 2 at 2.84 Å) and 7 Au (3 at 2.63, 2 at 2.68 and 2 at 2.71 Å)", "Au1": "6 Cu (2 at 2.63 and 4 at 2.78 Å) and 6 Au (2 at 2.84 and 4 at 2.85 Å) [cuboctahedron]", "Au2": "4 Cu (2 at 2.71, 1 at 2.99 and 1 at 3.27 Å) and 9 Au at 2.84 to 2.98 Å", "Au3": "4 Cu (2 at 2.65 and 2 at 2.68 Å) and 8 Au at 2.84 to 2.98 Å [anticuboctahedron]", "Au4": "7 Cu at 2.63 to 2.75 Å and 5 Au (2 at 2.84, 2 at 2.88 and 1 at 2.97 Å) [anticuboctahedron]"}, "lowest_mixture_of_other_formulas": [{"formula": "Cu2Au3", "space_group": "I4/mmm", "share_of_atoms": 0.833, "formation_energy_eV_per_atom": -0.05, "structure_is_from": "Alexandria"}, {"formula": "CuAu", "space_group": "P4/mmm", "share_of_atoms": 0.167, "formation_energy_eV_per_atom": -0.055, "structure_is_from": "the Materials Project"}], "energy_above_that_mixture_meV_per_atom": 32}, "notes_on_the_results": {"notes": ["DFT reaches this structure both by itself and after a learned potential has taken the relaxation's first steps. No distortion of lower symmetry was looked for, except any that an order of spins or orbitals brings, so the crystal may be unstable against one.", "The relaxed crystal is itself among the listed phases, one from Alexandria.", "No lower state came from starting with parallel spins."]}, "run_times": {"relaxation_and_ground_state": ["The learned potential PET-MAD, first guess at the structure, which DFT may not use (12 atoms): 19 s on 4 vCPUs (Intel Xeon).", "r²SCAN single point, 6 runs (12 atoms): from 18 s (225 k-points, light settings) to 53 s (500 k-points) on 4 vCPUs, summing to 2.9 min.", "r²SCAN relaxation, 5 runs (12 atoms): from 37 s (225 k-points, 6 steps) to 2.0 min (240 k-points, 13 steps) on 4 vCPUs, summing to 5.8 min.", "r²SCAN single point with band energies (12 atoms, 300 k-points, bands at 314 k-points): 67 s on 4 vCPUs (AMD EPYC 9R45).", "r²SCAN single point with density of states (12 atoms, 135 k-points, 1,080-point k-mesh for the density of states): 1.9 min on 4 vCPUs (Intel Xeon Platinum 8259CL).", "r²SCAN+SOC single point with density of states (12 atoms, 135 k-points, 1,080-point k-mesh for the density of states): 90 s on 16 vCPUs (AMD EPYC).", "Together these used 72 vCPU-minutes."]}}